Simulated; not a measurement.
{"formula": "Ca3In2As4", "space_group": "Pnnm", "property": "Seebeck coefficient against doping and temperature", "of": {"carriers": "electrons"}, "method": {"name": "Boltzmann equation at a constant relaxation time, on HSE06's bands with spin–orbit coupling, as our own script fitted them to its levels and r²SCAN's", "program": "The DFT code and BoltzTraP2 26.3.1", "known_error": "In our tests on 16 doped crystals with gaps under 1 eV in r²SCAN, it missed 66 measured coefficients by 20 μV/K in the median, and nine in ten by under 70. Our checks add no k-points between the lines that a note describes, so a value can occasionally be off by several times what they show, above all where many bands cross near an edge, as in a supercell."}, "notes": ["Each mass is that of one parabolic band with as many electrons and the same conductivity or Seebeck coefficient.", "The values without an axis are for grains of all orientations side by side.", "While one sign of carrier conducts, the coefficient depends on how the relaxation time changes with energy, and not on its length. The second set of values has scattering in proportion to the density of states, which in doped crystals missed measurements by more, nearly always falling short, and sometimes had the wrong sign.", "Doping only moves the Fermi level in the static crystal's bands, which is crude at 10²¹ per cm³. Phonon drag and polarons are left out, and whether the crystal can be so doped or so heated isn't calculated."], "caution": "The crystal's structure or ground state is in some doubt; see the notes after the results.", "values": {"net_doping_per_cm3": [1e+18, 1e+19, 1e+20, 1e+21], "seebeck_coefficient_microvolt_per_K": {"300 K": [-212, -77, -84, null], "600 K": [-336, -181, -134, null], "900 K": [-456, -287, -177, null]}, "seebeck_coefficient_with_scattering_by_density_of_states_microvolt_per_K": {"300 K": [-156, -26, 55, null], "600 K": [-245, -74, 35, null], "900 K": [-322, -139, -2, null]}, "seebeck_coefficient_by_axis_microvolt_per_K": {"a": {"300 K": [-209, -71, -32, null], "600 K": [-312, -144, -60, null], "900 K": [-388, -219, -96, null]}, "b": {"300 K": [-207, -67, -52, null], "600 K": [-311, -146, -84, null], "900 K": [-405, -233, null, null]}, "c": {"300 K": [-219, -88, -107, null], "600 K": [-369, -221, -164, null], "900 K": [-511, -337, -206, null]}}, "conductivity_over_relaxation_time_1e18_per_ohm_m_s": {"300 K": [0.23, 1.8, 9.0, null], "600 K": [0.17, 1.5, 8.4, null], "900 K": [0.12, 1.1, 7.6, null]}, "conductivity_over_relaxation_time_by_axis_1e18_per_ohm_m_s": {"a": {"300 K": [0.24, 1.8, 5.2, null], "600 K": [0.17, 1.3, 4.5, null], "900 K": [0.096, 0.8, 3.7, null]}, "b": {"300 K": [0.19, 1.4, 4.2, null], "600 K": [0.13, 1.0, 3.7, null], "900 K": [0.075, 0.64, 3.2, null]}, "c": {"300 K": [0.26, 2.2, 18, null], "600 K": [0.22, 2.0, 17, null], "900 K": [0.19, 1.8, 16, null]}}, "undoped_seebeck_coefficient_microvolt_per_K": {"600 K": -302, "900 K": -200}, "undoped_seebeck_coefficient_with_scattering_by_density_of_states_microvolt_per_K": {"600 K": -615, "900 K": -400}, "undoped_seebeck_coefficient_by_axis_microvolt_per_K": {"a": {"600 K": -36, "900 K": 64}, "b": {"600 K": -340, "900 K": -141}, "c": {"600 K": -588, "900 K": -460}}, "undoped_conductivity_over_relaxation_time_1e18_per_ohm_m_s": {"600 K": 0.00063, "900 K": 0.017}, "undoped_conductivity_over_relaxation_time_by_axis_1e18_per_ohm_m_s": {"a": {"600 K": 0.00077, "900 K": 0.018}, "b": {"600 K": 0.00045, "900 K": 0.011}, "c": {"600 K": 0.00066, "900 K": 0.021}}, "undoped_carriers_of_each_sign_per_cm3": {"600 K": 2500000000000000.0, "900 K": 9.5e+16}, "fermi_level_above_the_conduction_band_bottom_eV": {"300 K": [0.01, 0.13, 0.31, null], "600 K": [-0.06, 0.09, 0.27, null], "900 K": [-0.18, 0.01, 0.23, null]}, "conductivity_mass_in_electron_masses": {"300 K": [0.12, 0.16, 0.31, null], "600 K": [0.16, 0.19, 0.34, null], "900 K": [0.24, 0.26, 0.37, null]}, "seebeck_mass_in_electron_masses": {"300 K": [0.11, 0.12, 0.63, null], "600 K": [0.15, 0.19, 0.56, null], "900 K": [0.26, 0.31, 0.56, null]}, "highest_power_factor_over_relaxation_time_1e10_W_per_m_K2_s": {"300 K": 7.5, "600 K": 18, "900 K": 29}, "doping_at_that_power_factor_per_cm3": {"300 K": 2e+20, "600 K": 2e+20, "900 K": 3e+20}, "seebeck_coefficient_at_that_power_factor_microvolt_per_K": {"300 K": -74, "600 K": -108, "900 K": -129}, "with_a_coefficient_of_at_least_100_microvolt_per_K": {"highest_power_factor_over_relaxation_time_1e10_W_per_m_K2_s": {"300 K": 1.2}, "doping_at_that_power_factor_per_cm3": {"300 K": 3e+18}, "seebeck_coefficient_at_that_power_factor_microvolt_per_K": {"300 K": -131}}, "gap_of_these_bands_eV": 0.82}, "structure": {"cell": {"a": 6.606, "b": 16.095, "c": 4.314}, "sites": [["Ca", "2a", 0, 0, 0], ["Ca", "4g", 0.2779, 0.1954, 0], ["In", "4g", 0.14, 0.4117, 0], ["As", "4g", 0.2289, 0.827, 0], ["As", "4g", 0.2576, 0.5708, 0]], "relaxed_in": "r²SCAN+rVV10", "starting_structure": "a calculated one from the Materials Project"}, "ground_state": {"method": "r²SCAN+rVV10", "program": "dft", "energy_above_hull_meV_per_atom": 0, "magnetic_order": "none"}, "notes_on_the_results": {"notes": ["The bands are r²SCAN's, corrected by a fit to HSE06's own levels at 36 k-points. Near the edges the fit misses a point that is left out of it by about 2 meV, on average.", "The bands have a gap of 0.82 eV, against a gap of 0.63 eV in r²SCAN with spin–orbit coupling. HSE06 was made self-consistent on a thin k-mesh, which can widen a narrow gap by about 0.05 eV.", "The sums count the calculated bands' states within 1.2 eV of the band edges, with BoltzTraP2's limit on the Fermi function's argument (fd._FD_XMAX) set to 60. For the second set, our script finds the mean squared velocity at each energy in bins of 0.005 meV, on up to eight randomly shifted k-meshes.", "BoltzTraP2 interpolated the bands from 322 k-points that symmetry leaves distinct, and misses further points near the edges by about 1 meV. The crystal's lattice planes lie up to 16.1 Å apart, so each k-point near a band edge was put on a line of 16 across the zone, at right angles to those planes. As a check, the sums were repeated with lines of half as many, and with a Fourier series that is smoother from one line to the next, each time with other random shifts. That changes the given tables of Seebeck coefficients and conductivities by 4% or less, with a coefficient's size taken as at least 86 μV/K and at most 500. Any that it changes by over 5%, or doesn't give, is null, as is an axis's coefficient wherever its conductivity is. So is any mass or power factor that rests on one, or itself changes by over 10%, or whose best doping isn't settled.", "The undoped values hang on the gap, and the coefficient above all on the assumption that electrons and holes have the same relaxation time. At 600 and 900 K they hold only for a perfect crystal, since a real one's defects can outnumber so few carriers. At 300 K so few carriers cross the gap that they aren't given.", "A Seebeck coefficient is also null where the Fermi level would lie over 0.5 eV beyond the gap, which wasn't calculated.", "The highest power factor is sought among the dopings of 10¹⁷ to 10²¹ per cm³ that give the coefficient the carriers' own sign, and leave the Fermi level within 0.5 eV of the gap. At 300 K its coefficient is under 100 μV/K in size, so the carriers' own conduction of heat would leave a poor thermoelectric.", "The remaining notes are on the crystal's structure and ground state.", "Learned potentials relaxed some other structures of this formula and put them higher, and DFT didn't calculate them, so one may still be lower.", "At its size, the gap in r²SCAN+rVV10 is typically 20 to 40% too narrow, by our tests, and can be under half the real one."]}, "run_times": {"this_property": ["r²SCAN single point, 2 runs (18 atoms): 15 s (24 k-points) and 22 s (84 k-points) on 4 vCPUs (AMD EPYC).", "r²SCAN single point with band energies (18 atoms, 48 k-points, bands at 90 k-points): 24 s on 16 vCPUs (AMD EPYC).", "r²SCAN single point with band energies (18 atoms, 48 k-points, bands at 4 k-points): 20 s on 4 vCPUs (AMD EPYC).", "r²SCAN+SOC single point with band energies, 6 runs (18 atoms, 48 k-points): from 22 s (bands at 9 k-points) to 61 s (bands at 40 k-points) on 16 vCPUs (AMD EPYC), summing to 4.2 min.", "Gaussian-process model of a hybrid's correction to the bands, 3 runs: 1 s each on 4 vCPUs (AMD EPYC), summing to 3 s.", "HSE06+SOC single point with band energies, 5 runs (18 atoms, 12 k-points, bands at 6 k-points, light settings): 88 s to 1.7 min each on 32 vCPUs (AMD EPYC), summing to 7.8 min.", "r²SCAN+SOC single point with band energies, 4 runs (18 atoms, 48 k-points): from 55 s (bands at 56 k-points) to 3.4 min (bands at 55 k-points) on 16 vCPUs (Intel Xeon), summing to 11 min.", "BoltzTraP2, band interpolation and Boltzmann transport, 3 runs (18 atoms, 11 bands): from 15 s (212 irreducible k-points) to 17 s (322 irreducible k-points) on 4 vCPUs (AMD EPYC), summing to 47 s.", "Together these used 8.3 vCPU-hours."]}}